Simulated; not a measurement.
{"series": "Core levels of the products of the adsorption of Mo(C6H6)2 on metals with adsorbed O", "what_changes": "the metal, with its usual cover of O", "about": "These values are gathered from the members' own records, and the series may have further members that aren't given here. A pair of members is compared in the methods that have both. The methods disagree on it if two put it in opposite orders, each by more than any stated margin, and it's otherwise too close to tell if one is within that margin. Signs are counted likewise. A percentage is null where the mean size is within the margin. Agreement between methods doesn't show that they're right.", "quantities": [{"quantity": "Mo 3d5/2 binding energy from the Fermi level, in eV", "methods_and_checks": ["Plane-wave PAW DFT in VASP 6.6.1, as the difference of total energies with and without a core hole, corrected on a surface for the hole's periodic images. Each functional takes the same structure, which r²SCAN+rVV10 in our DFT code relaxed, mostly from a learned potential's proposal. Each element's binding energies are tied to one measured line, so the functionals' agreement on their size shows little, and it's their changes between members that test them. The runs have a frozen core, and on our test molecules r²SCAN's 2p shifts of Al, Si, P and S were on average 6 to 7% larger than all-electron PySCF's, by up to 0.6 eV, and some metals' were off by as large a share or more. A small shift whose initial- and final-state parts nearly cancel can be off by a larger one. A member with unlike atoms of an element gives the sort that its note names. Unless the quantity names an element, that atom can be of another element from one member to the next, as the one that binds comes first. Outside metals each face has its own zero, its vacuum level, so a change of binding energy between faces includes that of their potentials, and spectra wouldn't show it as it stands. Members can differ in their site and coverage, and their own records have the known errors."], "members": [{"member": "Mo(110), with half a layer of O in threefold hollows (2×1)", "note": "3d5/2 of Mo in C6H6Mo, bonded to 6 C, and to O and 3 Mo of the surface; its sort is unchecked against measurements", "r²SCAN": 227.54, "RPBE": 227.56, "PBEsol": 227.58}, {"member": "Ru(0001), with a quarter layer of O in hcp hollows (2×2)", "note": "3d5/2 of Mo in C6H6Mo, bonded to 6 C, and to O and 3 Ru of the surface; its sort is unchecked against measurements", "r²SCAN": 228.01, "RPBE": 228.0, "PBEsol": 228.02}], "agreement": {"margin": 0.1, "all methods": {"on_each_member's_sign": {"agree": 2, "disagree": 0}, "on_each_pair's_order": {"agree": 1, "disagree": 0}}, "RPBE against r²SCAN": {"on_each_member's_sign": {"agree": 2, "disagree": 0}, "on_each_pair's_order": {"agree": 1, "disagree": 0}, "mean_difference": 0.005, "mean_absolute_difference_as_percent_of_the_mean_size": 0.0, "mean_absolute_difference_in_changes_between_members_as_percent_of_their_mean_size": 6.4}, "PBEsol against r²SCAN": {"on_each_member's_sign": {"agree": 2, "disagree": 0}, "on_each_pair's_order": {"agree": 1, "disagree": 0}, "mean_difference": 0.025, "mean_absolute_difference_as_percent_of_the_mean_size": 0.0, "mean_absolute_difference_in_changes_between_members_as_percent_of_their_mean_size": 6.4}}}, {"quantity": "shift from free Mo(C6H6)2's Mo bonded to 12 C, in eV", "methods_and_checks": ["Plane-wave PAW DFT in VASP 6.6.1, as the difference of total energies with and without a core hole, corrected on a surface for the hole's periodic images. Each functional takes the same structure, which r²SCAN+rVV10 in our DFT code relaxed, mostly from a learned potential's proposal. Each element's binding energies are tied to one measured line, so the functionals' agreement on their size shows little, and it's their changes between members that test them. The runs have a frozen core, and on our test molecules r²SCAN's 2p shifts of Al, Si, P and S were on average 6 to 7% larger than all-electron PySCF's, by up to 0.6 eV, and some metals' were off by as large a share or more. A small shift whose initial- and final-state parts nearly cancel can be off by a larger one. A member with unlike atoms of an element gives the sort that its note names. Unless the quantity names an element, that atom can be of another element from one member to the next, as the one that binds comes first. Outside metals each face has its own zero, its vacuum level, so a change of binding energy between faces includes that of their potentials, and spectra wouldn't show it as it stands. Members can differ in their site and coverage, and their own records have the known errors."], "members": [{"member": "Mo(110), with half a layer of O in threefold hollows (2×1)", "note": "3d5/2 of Mo in C6H6Mo, bonded to 6 C, and to O and 3 Mo of the surface; counted from free Mo(C6H6)2's Mo bonded to 12 C; its sort is unchecked against measurements", "r²SCAN": 0.21, "RPBE": 0.02, "PBEsol": 0.17}, {"member": "Ru(0001), with a quarter layer of O in hcp hollows (2×2)", "note": "3d5/2 of Mo in C6H6Mo, bonded to 6 C, and to O and 3 Ru of the surface; counted from free Mo(C6H6)2's Mo bonded to 12 C; its sort is unchecked against measurements", "r²SCAN": 0.8, "RPBE": 0.57, "PBEsol": 0.76}], "agreement": {"margin": 0.1, "all methods": {"on_each_member's_sign": {"agree": 1, "disagree": 0, "too_close_to_tell": 1}, "on_each_pair's_order": {"agree": 1, "disagree": 0}}, "RPBE against r²SCAN": {"on_each_member's_sign": {"agree": 1, "disagree": 0, "too_close_to_tell": 1}, "on_each_pair's_order": {"agree": 1, "disagree": 0}, "mean_difference": -0.21, "mean_absolute_difference_as_percent_of_the_mean_size": 41.6, "mean_absolute_difference_in_changes_between_members_as_percent_of_their_mean_size": 6.8}, "PBEsol against r²SCAN": {"on_each_member's_sign": {"agree": 2, "disagree": 0}, "on_each_pair's_order": {"agree": 1, "disagree": 0}, "mean_difference": -0.04, "mean_absolute_difference_as_percent_of_the_mean_size": 7.9, "mean_absolute_difference_in_changes_between_members_as_percent_of_their_mean_size": 0.0}}}, {"quantity": "C 1s binding energy from the Fermi level, in eV", "methods_and_checks": ["Plane-wave PAW DFT in VASP 6.6.1, as the difference of total energies with and without a core hole, corrected on a surface for the hole's periodic images. Each functional takes the same structure, which r²SCAN+rVV10 in our DFT code relaxed, mostly from a learned potential's proposal. Each element's binding energies are tied to one measured line, so the functionals' agreement on their size shows little, and it's their changes between members that test them. The runs have a frozen core, and on our test molecules r²SCAN's 2p shifts of Al, Si, P and S were on average 6 to 7% larger than all-electron PySCF's, by up to 0.6 eV, and some metals' were off by as large a share or more. A small shift whose initial- and final-state parts nearly cancel can be off by a larger one. A member with unlike atoms of an element gives the sort that its note names. Unless the quantity names an element, that atom can be of another element from one member to the next, as the one that binds comes first. Outside metals each face has its own zero, its vacuum level, so a change of binding energy between faces includes that of their potentials, and spectra wouldn't show it as it stands. Members can differ in their site and coverage, and their own records have the known errors."], "members": [{"member": "Mo(110), with half a layer of O in threefold hollows (2×1)", "note": "1s of C in C6H6Mo, bonded to H, 2 C and Mo; its sort is unchecked against measurements", "r²SCAN": 284.66, "RPBE": 284.62, "PBEsol": 284.7}, {"member": "Ru(0001), with a quarter layer of O in hcp hollows (2×2)", "note": "1s of C in C6H6Mo, bonded to H, 2 C and Mo; its sort is unchecked against measurements", "r²SCAN": 284.55, "RPBE": 284.53, "PBEsol": 284.61}], "agreement": {"margin": 0.1, "all methods": {"on_each_member's_sign": {"agree": 2, "disagree": 0}, "on_each_pair's_order": {"agree": 0, "disagree": 0, "too_close_to_tell": 1}}, "RPBE against r²SCAN": {"on_each_member's_sign": {"agree": 2, "disagree": 0}, "on_each_pair's_order": {"agree": 0, "disagree": 0, "too_close_to_tell": 1}, "mean_difference": -0.03, "mean_absolute_difference_as_percent_of_the_mean_size": 0.0, "mean_absolute_difference_in_changes_between_members_as_percent_of_their_mean_size": 18.2}, "PBEsol against r²SCAN": {"on_each_member's_sign": {"agree": 2, "disagree": 0}, "on_each_pair's_order": {"agree": 0, "disagree": 0, "too_close_to_tell": 1}, "mean_difference": 0.05, "mean_absolute_difference_as_percent_of_the_mean_size": 0.0, "mean_absolute_difference_in_changes_between_members_as_percent_of_their_mean_size": 18.2}}}, {"quantity": "shift from free Mo(C6H6)2's C bonded to H, 2 C and Mo, in eV", "methods_and_checks": ["Plane-wave PAW DFT in VASP 6.6.1, as the difference of total energies with and without a core hole, corrected on a surface for the hole's periodic images. Each functional takes the same structure, which r²SCAN+rVV10 in our DFT code relaxed, mostly from a learned potential's proposal. Each element's binding energies are tied to one measured line, so the functionals' agreement on their size shows little, and it's their changes between members that test them. The runs have a frozen core, and on our test molecules r²SCAN's 2p shifts of Al, Si, P and S were on average 6 to 7% larger than all-electron PySCF's, by up to 0.6 eV, and some metals' were off by as large a share or more. A small shift whose initial- and final-state parts nearly cancel can be off by a larger one. A member with unlike atoms of an element gives the sort that its note names. Unless the quantity names an element, that atom can be of another element from one member to the next, as the one that binds comes first. Outside metals each face has its own zero, its vacuum level, so a change of binding energy between faces includes that of their potentials, and spectra wouldn't show it as it stands. Members can differ in their site and coverage, and their own records have the known errors."], "members": [{"member": "Mo(110), with half a layer of O in threefold hollows (2×1)", "note": "1s of C in C6H6Mo, bonded to H, 2 C and Mo; counted from free Mo(C6H6)2's C bonded to H, 2 C and Mo; its sort is unchecked against measurements", "r²SCAN": -0.2, "RPBE": -0.36, "PBEsol": -0.22}, {"member": "Ru(0001), with a quarter layer of O in hcp hollows (2×2)", "note": "1s of C in C6H6Mo, bonded to H, 2 C and Mo; counted from free Mo(C6H6)2's C bonded to H, 2 C and Mo; its sort is unchecked against measurements", "r²SCAN": -0.18, "RPBE": -0.33, "PBEsol": -0.17}], "agreement": {"margin": 0.1, "all methods": {"on_each_member's_sign": {"agree": 2, "disagree": 0}, "on_each_pair's_order": {"agree": 0, "disagree": 0, "too_close_to_tell": 1}}, "RPBE against r²SCAN": {"on_each_member's_sign": {"agree": 2, "disagree": 0}, "on_each_pair's_order": {"agree": 0, "disagree": 0, "too_close_to_tell": 1}, "mean_difference": -0.155, "mean_absolute_difference_as_percent_of_the_mean_size": 81.6, "mean_absolute_difference_in_changes_between_members_as_percent_of_their_mean_size": null}, "PBEsol against r²SCAN": {"on_each_member's_sign": {"agree": 2, "disagree": 0}, "on_each_pair's_order": {"agree": 0, "disagree": 0, "too_close_to_tell": 1}, "mean_difference": -0.005, "mean_absolute_difference_as_percent_of_the_mean_size": 7.9, "mean_absolute_difference_in_changes_between_members_as_percent_of_their_mean_size": null}}}, {"quantity": "shift from the substrate's own line, of a surface atom that the species has changed, in eV", "methods_and_checks": ["Plane-wave PAW DFT in VASP 6.6.1, as the difference of total energies with and without a core hole, corrected on a surface for the hole's periodic images. Each functional takes the same structure, which r²SCAN+rVV10 in our DFT code relaxed, mostly from a learned potential's proposal. Each element's binding energies are tied to one measured line, so the functionals' agreement on their size shows little, and it's their changes between members that test them. The runs have a frozen core, and on our test molecules r²SCAN's 2p shifts of Al, Si, P and S were on average 6 to 7% larger than all-electron PySCF's, by up to 0.6 eV, and some metals' were off by as large a share or more. A small shift whose initial- and final-state parts nearly cancel can be off by a larger one. A member with unlike atoms of an element gives the sort that its note names. Unless the quantity names an element, that atom can be of another element from one member to the next, as the one that binds comes first. Outside metals each face has its own zero, its vacuum level, so a change of binding energy between faces includes that of their potentials, and spectra wouldn't show it as it stands. Members can differ in their site and coverage, and their own records have the known errors."], "members": [{"member": "Mo(110), with half a layer of O in threefold hollows (2×1)", "note": "3d5/2 of surface Mo bonded to 2 O and 10 Mo, and to Mo of the species; its sort is unchecked against measurements", "r²SCAN": 0.22, "RPBE": 0.19, "PBEsol": 0.18}, {"member": "Ru(0001), with a quarter layer of O in hcp hollows (2×2)", "note": "3d5/2 of surface Ru bonded to O and 9 Ru, and to Mo of the species; its sort is unchecked against measurements", "r²SCAN": 0.09, "RPBE": 0.08, "PBEsol": 0.07}], "agreement": {"margin": 0.1, "all methods": {"on_each_member's_sign": {"agree": 1, "disagree": 0, "too_close_to_tell": 1}, "on_each_pair's_order": {"agree": 1, "disagree": 0}}, "RPBE against r²SCAN": {"on_each_member's_sign": {"agree": 1, "disagree": 0, "too_close_to_tell": 1}, "on_each_pair's_order": {"agree": 1, "disagree": 0}, "mean_difference": -0.02, "mean_absolute_difference_as_percent_of_the_mean_size": 12.9, "mean_absolute_difference_in_changes_between_members_as_percent_of_their_mean_size": 15.4}, "PBEsol against r²SCAN": {"on_each_member's_sign": {"agree": 1, "disagree": 0, "too_close_to_tell": 1}, "on_each_pair's_order": {"agree": 1, "disagree": 0}, "mean_difference": -0.03, "mean_absolute_difference_as_percent_of_the_mean_size": 19.4, "mean_absolute_difference_in_changes_between_members_as_percent_of_their_mean_size": 15.4}}}]}